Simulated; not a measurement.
{"formula": "Ca2Sb2S5", "space_group": "P2_1/c", "property": "point defect", "of": {"defect": "S on Sb's site", "site": ["Sb", "4e", 0.3846, 0.6596, 0.9467]}, "method": {"name": "r²SCAN+rVV10 supercell at one k-point, searched from several starting structures in PBEsol, corrected for its size, and set against HSE06's band edges", "program": "VASP 6.6.1, with our DFT code for the band edges and the permittivity, and pydefect 0.10.1 for the correction", "known_error": "This sort of defect wasn't checked systematically, but donors' levels deeper than 0.1 eV were 0.4 eV from measured ones on average, and anion vacancies' 0.6 eV, and localised holes were up to 0.8 eV too deep; formation energies were 0.5 eV off for Schottky and Frenkel pairs, nearly all in halides, and a like calculation of neutral oxygen vacancies was 0.8 eV off."}, "notes": ["Charges from +1 to −1 were calculated, in a supercell of 72 atoms whose images lie 11.4 Å apart. There, at one mean-value k-point, away from Γ, VASP relaxed twelve defect structures with PBEsol, and then, with r²SCAN+rVV10, the best at each charge that the defect held. A relaxation stops, often at its first step in the second functional, once it is predicted to gain under 4 meV more in the first or 8 meV in the second, and that gain is counted. One that runs out of steps may have up to 50 meV left. The size correction (after Kumagai and Oba) uses a static permittivity of 12.1 to 19.0 by axis. Of two sites it is on the one that is lowest at a charge of +1, by 0.03 eV in PBEsol. Its other charges were started only there, and on another site its levels may differ.", "The remaining notes are on the crystal's structure and ground state.", "The gap in r²SCAN+rVV10 is typically 20 to 30% too narrow, by our tests."], "caution": "Some of these results are doubtful; see the notes after them.", "values": {"host_band_gap_eV": 2.14, "stable_charges": [1, 0, -1], "transition_levels": [{"charges": "+1/0", "above_valence_band_eV": null, "below_conduction_band_eV": null}, {"charges": "0/-1", "above_valence_band_eV": 0.93, "below_conduction_band_eV": 1.21, "kind": "hole localised at the defect"}], "formation_energy_with_fermi_level_at_valence_band_top_eV": {"+1": 0.62, "0": 1.26, "-1": 2.2}, "formation_energy_with_fermi_level_in_mid_gap_eV": 1.13, "growth_for_these_energies": {"favours_the_defect": "most", "chemical_potentials_from_elements_at_0_K_eV": {"S": 0.0, "Sb": -0.8}, "in_equilibrium_with": ["elemental S", "solid Sb₂S₃ from the Materials Project"]}, "opposite_growth": {"chemical_potentials_from_elements_at_0_K_eV": {"S": -0.53, "Sb": 0.0}, "in_equilibrium_with": ["elemental Sb", "solid Sb₂S₃ from the Materials Project"], "adds_to_formation_energy_eV": 1.33}, "unpaired_electrons": {"+1": 0, "0": 1, "-1": 0}, "capture_of_a_carrier": {"charge_before": 0, "captures": "electron", "zero_phonon_line_eV": 1.21, "relaxation_energy_eV": 0.58, "mean_phonon_energy_meV": 25, "huang_rhys_factor": 23.2, "classical_barrier_to_nonradiative_capture_eV": 0.17, "emission_peak_if_radiative_eV": 0.62, "emission_width_at_300_K_eV": 0.42}}, "structure": {"cell": {"a": 15.04, "b": 5.689, "c": 11.33, "beta": 111.17}, "sites": [["Ca", "4e", 0.1059, 0.2211, 0.3068], ["Ca", "4e", 0.3342, 0.231, 0.1672], ["Sb", "4e", 0.124, 0.7421, 0.5721], ["Sb", "4e", 0.3846, 0.6596, 0.9467], ["S", "4e", 0.0976, 0.7225, 0.2754], ["S", "4e", 0.1209, 0.191, 0.0633], ["S", "4e", 0.2983, 0.7309, 0.1581], ["S", "4e", 0.3044, 0.2206, 0.4033], ["S", "4e", 0.4998, 0.0111, 0.6534]], "relaxed_in": "r²SCAN+rVV10", "starting_structure": "a measured one from the Crystallography Open Database"}, "ground_state": {"method": "r²SCAN+rVV10", "program": "our DFT code", "energy_above_hull_meV_per_atom": 1, "magnetic_order": "none"}, "notes_on_the_results": {"notes": ["Aligned by the mean electrostatic potential, HSE06's valence-band top lies 0.21 eV below r²SCAN+rVV10's, and its conduction-band bottom 0.21 eV above r²SCAN+rVV10's, whose gap is 1.72 eV with the supercell's settings. These values leave out spin–orbit coupling, which narrows the ground state's gap by 0.05 eV. Unless it is said below, a deep level stays put while those edges move, so its depth changes by that edge's shift.", "The level (+1/0) isn't settled, since if the localised hole comes out too deep, it comes out too near the valence band. The crossing (+1/−1) doesn't depend on that, and lies 0.79 eV above the valence-band top. At the level (0/−1) the hole is localised on a pair of S that were 3.24 Å apart. Its energy is taken from the orbital that it empties, in the distorted cell with that orbital filled, since r²SCAN would spread it out, and moves with the valence-band top from r²SCAN to HSE06.", "At a charge of +1, it has 3 S at 2.08 Å, where Sb had 3 S at 2.44 to 2.55 Å, and lies 0.8 Å off the site. At a charge of −1, it has 2 S at 2.05 to 2.08 Å, where Sb had 3 S at 2.44 to 2.55 Å (of which 1 S is now 3.24 Å away), and lies 0.9 Å off the site. At a charge of 0 the defect has the localised hole. It is shared by two S, which close from 3.24 to 2.83 Å and hold 38% and 26% of its orbital.", "At a charge of 0 the defect can capture an electron from the conduction-band bottom, which frees 1.21 eV. The atoms then move, by 5.3 amu^½ Å in mass-weighted distance, and give 0.58 eV to phonons, so the emission peaks at 0.62 eV. Of that relaxation, 0.11 eV is the correction for the cell's size, mostly for the ions' polarisation beyond it. The motion and its forces are only those within the cell. By the forces that set off that motion, the phonons' mean energy is 25 meV, and so the Huang–Rhys factor is 23. That makes the band 0.29 eV wide at half its height in the cold, and 0.42 eV at 300 K. The two states' parabolas cross 0.17 eV up, which is the classical barrier to capture without light. Any error in HSE06's gap passes into these energies. Stiff modes rule the phonons' mean energy, so the Huang–Rhys factor is a lower bound. In our tests in GaN, this method's emission peaks were 0.15 to 0.9 eV too low.", "These numbers aren't settled, and are only for information. Counted from the valence-band top, the runs put the level (+1/0) at 0.64 eV.", "The charge 0 is stable by only 0.15 eV, which is within this method's error, so it may not be stable at all. Only the nearest neighbours are listed, so longer bonds may be left out."]}, "run_times": {"this_property": ["Our DFT code, r²SCAN single point (36 atoms, 12 k-points): 28 s on 4 vCPUs (AMD EPYC).", "Our DFT code, r²SCAN single point (36 atoms, 48 k-points): 23 s on 16 vCPUs (AMD EPYC).", "Our DFT code, r²SCAN single point with band energies, 6 runs (36 atoms, 12 k-points): from 13 s (bands at 10 k-points) to 52 s (bands at 60 k-points) on 16 vCPUs (AMD EPYC), summing to 2.6 min.", "Our DFT code, HSE06 single point with band energies (36 atoms, 12 k-points, bands at 2 k-points): 3.6 min on 32 vCPUs (Intel Xeon).", "Our DFT code, r²SCAN single point with band energies (36 atoms, 30 k-points, bands at 4 k-points): 25 s on 16 vCPUs (Intel Xeon).", "Our DFT code, r²SCAN DFPT Γ-point phonons, permittivity and Born charges with their ground state (36 atoms, 18 k-points): 92 min on 16 vCPUs (Intel Xeon).", "pydefect, finite-size charge corrections, 17 runs: 2 to 3 s each on 4 vCPUs (AMD EPYC), summing to 41 s.", "Its runs, timed or not, include those on the perfect crystal, and any on an element, but not those behind its hull of competing phases."]}}